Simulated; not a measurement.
{"formula": "YScCS", "space_group": "R3m", "property": "relaxed structure and formation energy", "method": {"name": "r²SCAN", "program": "dft", "known_error": "On compounds other than oxides and halides in our tests, it missed measured formation enthalpies by 0.06 eV per atom and volumes by 1.6% on average. Its competing phases and elements may have used any of our builds. Put on one zero, their energies agreed within 0.13 meV per atom in nine of ten, but about one magnetic run in fifty ended in another state."}, "notes": ["A learned potential took the relaxation's first steps, and DFT finished it. No distortion of lower symmetry was looked for, except any that an order of spins or orbitals brings, so the crystal may be unstable against one.", "The hull is built from a list of measured and predicted phases of these elements, in the same method. Most of those were relaxed by a learned potential and then loosely by DFT, which in a few left the potential's cell as it was.", "In our tests the cohesive energies of 22 transition metals missed by 0.4 eV per atom on average, and a compound carries its elements' errors in proportion.", "Our list of phases has no other structure of this formula, so none was compared."], "caution": "Some of these results are doubtful; see the notes after them.", "structure": {"cell": {"a": 3.591, "c": 18.405}, "sites": [["Y", "3a", 0, 0, 0], ["Sc", "3a", 0, 0, 0.4729], ["C", "3a", 0, 0, 0.7399], ["S", "3a", 0, 0, 0.2306]], "relaxed_in": "r²SCAN", "before_relaxation": {"source": "a calculated one from the Alexandria database", "space_group": "R3m", "cell": {"a": 3.596, "c": 18.436}, "sites": [["Y", "3a", 0, 0, 0], ["Sc", "3a", 0, 0, 0.4733], ["C", "3a", 0, 0, 0.7403], ["S", "3a", 0, 0, 0.2306]]}}, "values": {"formation_energy_eV_per_atom": -1.512, "energy_above_hull_meV_per_atom": 33, "cohesive_energy_eV_per_atom": 6.19, "band_gap_eV": 0.0, "states_at_fermi_level_per_eV_per_atom": 0.011, "unenhanced_sommerfeld_coefficient_mJ_per_K2_per_mol_of_atoms": 0.03, "density_g_per_cm3": 4.31, "volume_Å3_per_atom": 17.13, "magnetic_order": "none", "dimensions_of_bonding": 3, "is_polar": true, "nearest_neighbours_Å": {"Sc–C": 2.41, "Y–C": 2.47, "Sc–S": 2.67}, "neighbours": {"Y": "3 C at 2.47 Å, 3 S at 2.81 Å, 3 Sc at 3.30 Å and 6 Y at 3.59 Å [YC₃S₃ octahedron, angles 80 to 93°]", "Sc": "3 C at 2.41 Å, 3 S at 2.67 Å, 3 Y at 3.30 Å and 6 Sc at 3.59 Å [ScC₃S₃ octahedron, angles 85 to 97°]", "C": "3 Sc at 2.41 Å and 3 Y at 2.47 Å", "S": "3 Sc at 2.67 Å and 3 Y at 2.81 Å"}, "lowest_mixture_of_other_formulas": [{"formula": "Sc2CS", "space_group": "R-3m", "share_of_atoms": 0.5, "formation_energy_eV_per_atom": -1.551, "structure_is_from": "Alexandria"}, {"formula": "Y2CS", "space_group": "R-3m", "share_of_atoms": 0.5, "formation_energy_eV_per_atom": -1.54, "structure_is_from": "Alexandria"}], "energy_above_that_mixture_meV_per_atom": 33}, "notes_on_the_results": {"notes": ["The states at the Fermi level are averaged over about 0.1 eV. The mesh of k-points doesn't resolve so few, so they and the Sommerfeld coefficient are only rough.", "Through its 3 C and 3 S, Y shares edges with 6 Y and 6 Sc, and corners with 6 Sc. Through its 3 C and 3 S, Sc shares edges with 6 Y and 6 Sc, and corners with 6 Y.", "The formation energy is relative to hcp Y (ferromagnetic in r²SCAN, unlike the real metal; the moments lower that metal by about 40 meV per Y atom), hcp Sc (ferromagnetic in r²SCAN, unlike the real metal; the moments lower that metal by about 40 meV per Sc atom), graphite and orthorhombic S₈.", "No lower state came from starting with parallel spins.", "Any gap is under 0.05 eV, as the valence and conduction bands touch or nearly do. They are at most 0.04 eV apart.", "Its bands, in r²SCAN, touch or overlap only slightly, and that functional can close a real gap."]}, "run_times": {"relaxation_and_ground_state": ["The learned potential PET-MAD, first guess at the structure, which DFT may not use (4 atoms): 8 s on 4 vCPUs (AMD EPYC).", "r²SCAN single point, 5 runs (4 atoms): from 5 s (500 k-points, light settings) to 10 s (500 k-points, spin-polarised, light settings) on 4 vCPUs (AMD EPYC), summing to 35 s.", "r²SCAN relaxation, 2 runs (4 atoms): 8 s (256 k-points, 6 steps) and 11 s (578 k-points, 3 steps) on 4 vCPUs (AMD EPYC).", "r²SCAN relaxation (4 atoms, 4,000 k-points, 4 steps): 13 s on 16 vCPUs (AMD EPYC).", "r²SCAN single point with band energies, 2 runs (4 atoms, 784 k-points): 10 s (bands at 8 k-points) and 14 s (bands at 300 k-points) on 4 vCPUs (AMD EPYC).", "r²SCAN single point with band energies (4 atoms, 784 k-points, bands at 1,030 k-points): 8 s on 16 vCPUs (AMD EPYC).", "Together these used 11 vCPU-minutes."]}}